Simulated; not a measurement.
{"formula": "ZnH2P2O7", "space_group": "C2/c", "property": "band gap", "method": {"name": "HSE06, without phonons or spin–orbit coupling, but for the values that name the coupling", "program": "dft"}, "notes": ["Coordinates of k are in the reciprocal axes of the conventional cell."], "values": {"band_gap_eV": 7.29, "gap_type": "indirect, but nearly direct", "valence_top_at": "zone-boundary point k = (0.5, 0.5, 0)", "conduction_bottom_at": "Γ", "least_direct_gap_eV": 7.31, "least_direct_gap_at": "Γ", "band_gap_with_spin_orbit_eV": 7.29}, "structure": {"cell": {"a": 6.929, "b": 7.752, "c": 9.23, "beta": 100.94}, "sites": [["Zn", "4a", 0, 0, 0], ["H", "8f", 0.1946, 0.2951, 0.1355], ["P", "8f", 0.1728, 0.3734, 0.6862], ["O", "4e", 0, 0.5321, 0.25], ["O", "8f", 0.0973, 0.2152, 0.6047], ["O", "8f", 0.1716, 0.1745, 0.1702], ["O", "8f", 0.2415, 0.0134, 0.8952]], "relaxed_in": "r²SCAN", "starting_structure": "a guess, made by putting other elements into another crystal's structure, and relaxing or resizing it with learned potentials"}, "ground_state": {"method": "r²SCAN", "program": "dft", "energy_above_hull_meV_per_atom": 0, "band_gap_eV": 5.99, "magnetic_order": "none"}, "notes_on_the_results": {"notes": ["Spin–orbit coupling doesn't change the gap in r²SCAN on this structure, and so is taken not to change HSE06's."], "on_the_method": {"known_error": "In our tests on 19 crystals other than halides to which it gave over 6 eV, HSE06 missed the measured gap, mostly an edge of absorption, by 0.65 eV on average, and was usually too narrow."}}, "run_times": {"this_property": ["HSE06 single point with band energies (24 atoms, 30 k-points, bands at 4 k-points): 19 s on 16 vCPUs (AMD EPYC).", "r²SCAN+SOC single point with band energies (24 atoms, 45 k-points, with a search for the band edges over many further k-points): 17 s on 16 vCPUs (AMD EPYC).", "Together these used 9.6 vCPU-minutes.", "Of these, the runs added for a study of the band edges with spin–orbit coupling (methods run: r²SCAN+SOC) used 4.5 vCPU-minutes.", "A calculation may also rest on runs that weren't added for it."]}}